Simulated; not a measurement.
{"formula": "Y2Cr2Ge2C", "space_group": "C2/m", "property": "relaxed structure and formation energy", "method": {"name": "r²SCAN", "program": "dft", "known_error": "On magnetic metals in our tests, it missed measured formation enthalpies by 0.08 eV per atom and volumes by 2% on average. Its competing phases and elements may have used any of our builds. Put on one zero, their energies agreed within 0.13 meV per atom in nine of ten, but about one magnetic run in fifty ended in another state."}, "notes": ["A learned potential took the relaxation's first steps, and DFT finished it. No distortion of lower symmetry was looked for, except any that an order of spins or orbitals brings, so the crystal may be unstable against one.", "The hull is built from a list of measured and predicted phases of these elements, in the same method. Most of those were relaxed by a learned potential and then loosely by DFT, which in a few left the potential's cell as it was.", "In our tests the cohesive energies of 22 transition metals missed by 0.4 eV per atom on average, and a compound carries its elements' errors in proportion.", "The states at the Fermi level are averaged over about 0.1 eV.", "Our list of phases has no other structure of this formula, so none was compared.", "r²SCAN puts the magnetic metals Cr, Fe and Co too low in energy beside many of their compounds, so one that has been made can seem unstable, most of all where that element is among its competing phases. In our tests, the formation energies of CoSb, Co₂P, Zr₂Co, HfCo₂, FeGe, FeSi and Cr₃Si lay about 0.1 to 0.2 eV per atom above measured ones, but those of Pt's alloys with Cr or Fe (CrPt₃, FePt, FePt₃ and Fe₃Pt) lay about as far below.", "r²SCAN can give a metal moments that are too large, or that the real one lacks, and can choose the wrong order."], "values": {"formation_energy_eV_per_atom": -0.597, "energy_above_hull_meV_per_atom": 0, "cohesive_energy_eV_per_atom": 4.97, "band_gap_eV": 0.0, "states_at_fermi_level_per_eV_per_atom": 0.3, "unenhanced_sommerfeld_coefficient_mJ_per_K2_per_mol_of_atoms": 0.7, "density_g_per_cm3": 6.0, "volume_Å3_per_atom": 17.36, "magnetic_order": "antiferromagnetic", "kind_of_order_is_decided_in_this_method": true, "net_moment_μB_per_formula_unit": 0.0, "dimensions_of_bonding": 3, "is_polar": false, "nearest_neighbours_Å": {"Cr–C": 1.91, "Cr–Ge": 2.52, "Y–C": 2.62}, "neighbours": {"Y": "2 C at 2.62 Å (98° apart), 5 Ge (1 at 2.99, 2 at 3.03 and 2 at 3.13 Å), 5 Cr (2 at 3.19, 2 at 3.29 and 1 at 3.30 Å) and 1 Y at 3.45 Å", "Cr": "1 C at 1.91 Å, 3 Ge (2 at 2.52 and 1 at 2.53 Å), 2 Cr at 2.74 Å and 5 Y (2 at 3.19, 2 at 3.29 and 1 at 3.30 Å)", "Ge": "3 Cr (2 at 2.52 and 1 at 2.53 Å), 1 Ge at 2.61 Å and 5 Y (1 at 2.99, 2 at 3.03 and 2 at 3.13 Å)", "C": "2 Cr at 1.91 Å (180° apart) and 4 Y at 2.62 Å [CCr₂Y₄ octahedron, angles 82 to 98°]"}, "lowest_mixture_of_other_formulas": [{"formula": "YGe", "space_group": "Cmcm", "share_of_atoms": 0.571, "formation_energy_eV_per_atom": -0.977, "structure_is_from": "the Materials Project"}, {"formula": "Cr3C2", "space_group": "Pnma", "share_of_atoms": 0.357, "formation_energy_eV_per_atom": -0.004, "structure_is_from": "the Materials Project"}, {"formula": "Cr", "share_of_atoms": 0.071}], "energy_above_that_mixture_meV_per_atom": -37}, "structure": {"cell": {"a": 10.798, "b": 3.941, "c": 7.026, "beta": 125.62}, "sites": [["Y", "4i", 0.4347, 0, 0.7101], ["Cr", "4i", 0.2009, 0, 0.0771], ["Ge", "4i", 0.1446, 0, 0.6732], ["C", "2a", 0, 0, 0]], "relaxed_in": "r²SCAN", "before_relaxation": {"source": "a calculated one from the Alexandria database", "space_group": "C2/m", "cell": {"a": 10.67, "b": 3.749, "c": 7.062, "beta": 124.18}, "sites": [["Y", "4i", 0.4323, 0, 0.7122], ["Cr", "4i", 0.2012, 0, 0.0683], ["Ge", "4i", 0.1458, 0, 0.6754], ["C", "2a", 0, 0, 0]]}}, "notes_on_the_results": {"notes": ["The formation energy is relative to hcp Y (ferromagnetic in r²SCAN, unlike the real metal; the moments lower that metal by about 40 meV per Y atom), antiferromagnetic bcc Cr, diamond Ge and graphite.", "Its electrons could fill whole bands, but these overlap the next by at least 0.71 eV."]}, "run_times": {"relaxation_and_ground_state": ["The learned potential PET-OMat, first guess at the structure, which DFT may not use (7 atoms): 16 s on 4 vCPUs (Intel Xeon).", "r²SCAN single point, 7 runs (7 atoms): from 9 s (432 k-points, light settings) to 30 s (756 k-points) on 4 vCPUs (AMD EPYC), summing to 1.7 min.", "r²SCAN single point, 28 runs (spin-polarised): from 8 s (7 atoms, 400 k-points, light settings) to 62 s (14 atoms, 225 k-points, light settings) on 16 vCPUs (AMD EPYC), summing to 8.4 min.", "r²SCAN relaxation, 10 runs (spin-polarised): from 17 s (7 atoms, 360 k-points, 3 steps) to 61 s (14 atoms, 168 k-points, 7 steps) on 16 vCPUs (AMD EPYC), summing to 4.4 min.", "r²SCAN single point with band energies, 3 runs (14 atoms, 400 k-points, spin-polarised): from 23 s (bands at 11 k-points) to 53 s (bands at 283 k-points) on 16 vCPUs (AMD EPYC), summing to 1.7 min.", "Together these used 4.0 vCPU-hours."]}}